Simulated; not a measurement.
{"formula": "RbMnCl3", "space_group": "Pm-3m", "property": "effective masses", "method": {"name": "r²SCAN+U without spin–orbit coupling or phonons, as the bare bands' conductivity masses, averaged over each edge's carriers at 300 K", "program": "The DFT code and BoltzTraP2 26.3.1", "known_error": "We have no test on magnets, whose masses depend strongly on the functional and the U."}, "notes": ["The distance to the next band is the least at one k-point, among the states within 0.1 eV of the edge.", "Spin–orbit coupling splits a degenerate valence top, and in our tests on nine cubic crystals made the holes' density-of-states mass 1.8 times lighter.", "The moments are held in their order, which a real crystal may have lost at 300 K. Another order, even of nearly the same energy, can halve or double a heavy mass.", "These masses can depend strongly on the U, and with the same U two codes differed by a quarter in one of our tests. Real carriers in such a crystal may hop as small polarons, which are left out.", "The remaining notes are on the crystal's structure and ground state.", "In our tests on five chlorides and bromides, the gap in r²SCAN with a U was up to 1.5 eV too narrow.", "r²SCAN+U can choose the wrong magnetic order, or give one to a crystal that really has none."], "values": {"electron_mass_mₑ": 0.86, "electron_density_of_states_mass_mₑ": 2.0, "effective_density_of_conduction_states_at_300_K_per_cm3": 7e+19, "distance_to_the_next_conduction_band_of_its_spin_eV": 0.19, "hole_mass_mₑ": 2.5, "hole_density_of_states_mass_mₑ": 13, "effective_density_of_valence_states_at_300_K_per_cm3": 1.1e+21, "distance_to_the_next_valence_band_of_its_spin_eV": 0.0}, "structure": {"cell": {"a": 5.071}, "sites": [["Rb", "1a", 0, 0, 0], ["Mn", "1b", 0.5, 0.5, 0.5], ["Cl", "3c", 0, 0.5, 0.5]], "relaxed_in": "r²SCAN+U (U = 1.7 eV on Mn)", "starting_structure": "a calculated one from the Materials Cloud three-dimensional crystals database, as copied in the data set Massive Atomic Diversity"}, "ground_state": {"method": "r²SCAN+U", "program": "dft", "energy_above_hull_meV_per_atom": 0, "magnetic_order": "antiferromagnetic"}, "notes_on_the_results": {"notes": ["Two bands of one spin meet at the valence top.", "The magnetic cell is twice as large as the crystal's primitive cell. That folds the bands, so the next band can be the same one, brought from another wavevector."]}, "run_times": {"this_property": ["r²SCAN+U single point with band energies, 2 runs (10 atoms, 6×6×6 k-mesh, spin-polarised): 5 s (bands at 1 k-point) and 12 s (bands at 16 k-points) on 4 vCPUs (AMD EPYC).", "r²SCAN+U single point with band energies, 5 runs (10 atoms, 6×6×6 k-mesh, spin-polarised): from 8 s (bands at 72 k-points) to 21 s (bands at 320 k-points) on 16 vCPUs (AMD EPYC), summing to 69 s.", "BoltzTraP2, band interpolation and Boltzmann transport (10 atoms, 18 bands, 393 irreducible k-points): 14 s on 4 vCPUs (Intel Xeon).", "Together these used 20 vCPU-minutes."]}}